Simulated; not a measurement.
{"formula": "La2CdIn", "space_group": "Fm-3m", "property": "plasma frequency and Fermi velocity", "method": {"name": "r²SCAN", "program": "The DFT code and BoltzTraP2 26.3.1", "known_error": "In our tests on 28 metals, its plasma frequencies missed the measured ones by 13% in the median and were mostly too high, most of all in the magnets Fe and FeSn, at 1.7 and 2.6 times the measured."}, "notes": ["BoltzTraP2 interpolated the bands from 165 irreducible k-points. The sums over the Fermi surface are at 300 K, without spin–orbit coupling. The plasma frequency is Drude's, unscreened. All electrons are taken to have one mean free path λ, which isn't calculated. Correlations that make electrons heavier are left out.", "These are the figures of the magnetic order that is given, and can change much with that order."], "caution": "The crystal's structure or ground state is in some doubt; see the notes after the results.", "structure": {"cell": {"a": 7.904}, "sites": [["La", "8c", 0.25, 0.25, 0.25], ["Cd", "4a", 0, 0, 0], ["In", "4b", 0.5, 0.5, 0.5]], "relaxed_in": "r²SCAN", "starting_structure": "a calculated one from the Materials Project"}, "values": {"plasma_frequency_eV": 2.56, "rms_fermi_velocity_1e5_m_per_s": 3.85, "resistivity_times_mean_free_path_1e-16_ohm_m2": 33.0, "spin_polarisation_of_current_percent": 21}, "ground_state": {"method": "r²SCAN", "program": "dft", "energy_above_hull_meV_per_atom": 0, "magnetic_order": "ferromagnetic"}, "notes_on_the_results": {"notes": ["The mean plasma frequency is 1.98 eV for the majority spin and 1.61 eV for the minority spin, which add in squares. In these sums the two spins have 0.25 and 0.27 states per eV and atom, with root-mean-square velocities of 4.27 and 3.39 × 10⁵ m/s. With one relaxation time, the current's spin polarisation is 21%, in favour of the majority spin.", "The remaining notes are on the crystal's structure and ground state.", "DFT often gives a metal weak moments that the real one lacks, so this one's may not be real."]}, "run_times": {"this_property": ["r²SCAN single point with band energies, 2 runs (4 atoms, 12×12×12 k-mesh, spin-polarised): 10 s (bands at 35 k-points) and 15 s (bands at 72 k-points) on 4 vCPUs (AMD EPYC).", "r²SCAN single point with band energies, 3 runs (4 atoms, 12×12×12 k-mesh, spin-polarised): from 15 s (bands at 320 k-points) to 30 s (bands at 165 k-points) on 16 vCPUs (Intel Xeon), summing to 62 s.", "BoltzTraP2, band interpolation and Boltzmann transport, 3 runs (4 atoms): from 14 s (9 bands, 165 irreducible k-points) to 18 s (9 bands, 72 irreducible k-points) on 4 vCPUs (AMD EPYC), summing to 47 s.", "Together these used 21 vCPU-minutes."]}}